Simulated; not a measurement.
{"formula": "C6H18Cl2CoN18O4", "space_group": "P1", "property": "Bader charges", "method": {"name": "r²SCAN+rVV10, with Bader's analysis of the density", "program": "our DFT code", "known_error": "In our tests on over 100 crystals, our DFT code's and VASP's mean charges of an element differed by 0.01 e in the median, and by about 0.3 e at most, in perchlorates, where our DFT code's match a calculation with all the electrons."}, "notes": ["Sites are numbered by element in the order of the structure's list, and are given only where an element's atoms differ by 0.05 e or more.", "A Bader charge is not an oxidation state: in a salt it's usually smaller, and in an alloy it also counts how the atoms share the space.", "Our own script averages the atoms' charges, and gives any maximum of the density on a bond between two like atoms of a non-metal or metalloid to those atoms.", "The remaining notes are on the crystal's structure and ground state.", "Without a U, the gap in r²SCAN+rVV10 of a compound with moments on an open d shell can be several times too narrow.", "r²SCAN+rVV10 can choose the wrong magnetic order, or give one to a crystal that really has none."], "caution": "The crystal's structure or ground state is in some doubt; see the notes after the results.", "structure": {"cell": {"a": 6.112, "b": 8.982, "c": 9.186, "alpha": 119.19, "beta": 90.38, "gamma": 90.92}, "sites": [["Co", "1a", 0, 0, 0], ["C", "1a", 0.0758, 0.3178, 0.0274], ["C", "1a", 0.0804, 0.9829, 0.2807], ["C", "1a", 0.0935, 0.7183, 0.6907], ["C", "1a", 0.3994, 0.324, 0.9336], ["C", "1a", 0.4087, 0.0758, 0.3757], ["C", "1a", 0.4132, 0.6071, 0.6641], ["O", "1a", 0.1243, 0.331, 0.6733], ["O", "1a", 0.7963, 0.1806, 0.662], ["O", "1a", 0.8095, 0.4823, 0.8132], ["O", "1a", 0.8185, 0.3384, 0.5181], ["N", "1a", 0.1576, 0.1635, 0.9618], ["N", "1a", 0.1674, 0.0491, 0.1932], ["N", "1a", 0.176, 0.4959, 0.4082], ["N", "1a", 0.1919, 0.7939, 0.8377], ["N", "1a", 0.1949, 0.5965, 0.0688], ["N", "1a", 0.1947, 0.9399, 0.5126], ["N", "1a", 0.2249, 0.4234, 0.0139], ["N", "1a", 0.2264, 0.5996, 0.5773], ["N", "1a", 0.2275, 0.9967, 0.3972], ["N", "1a", 0.3644, 0.1674, 0.9026], ["N", "1a", 0.378, 0.1064, 0.2519], ["N", "1a", 0.3982, 0.7243, 0.8202], ["N", "1a", 0.7869, 0.2395, 0.1381], ["N", "1a", 0.8141, 0.866, 0.0781], ["N", "1a", 0.8184, 0.918, 0.7905], ["N", "1a", 0.8739, 0.3576, 0.0916], ["N", "1a", 0.8753, 0.9161, 0.2474], ["N", "1a", 0.8873, 0.7536, 0.6636], ["H", "1a", 0.1671, 0.3732, 0.3858], ["H", "1a", 0.2094, 0.0438, 0.6285], ["H", "1a", 0.2114, 0.6148, 0.9682], ["H", "1a", 0.3059, 0.5084, 0.3451], ["H", "1a", 0.3211, 0.6599, 0.151], ["H", "1a", 0.3212, 0.8606, 0.4973], ["H", "1a", 0.5431, 0.3727, 0.9019], ["H", "1a", 0.5505, 0.5259, 0.6069], ["H", "1a", 0.5538, 0.1061, 0.4532], ["H", "1a", 0.6254, 0.2185, 0.1051], ["H", "1a", 0.6514, 0.8892, 0.076], ["H", "1a", 0.6567, 0.9046, 0.8107], ["H", "1a", 0.7982, 0.2909, 0.2645], ["H", "1a", 0.8267, 0.8338, 0.2889], ["H", "1a", 0.8295, 0.0024, 0.7459], ["H", "1a", 0.834, 0.7373, 0.0052], ["H", "1a", 0.8411, 0.4829, 0.1693], ["H", "1a", 0.8417, 0.7224, 0.5446], ["Cl", "1a", 0.599, 0.677, 0.3388], ["Cl", "1a", 0.8879, 0.3333, 0.667]], "relaxed_in": "r²SCAN+rVV10", "starting_structure": "a measured one from the Crystallography Open Database"}, "values": {"mean_charges_e": {"Co": 1.16, "C": 1.34, "O": -1.06, "N": -0.82, "H": 0.4, "Cl": 1.28}, "charges_of_unlike_sites_e": {"C1": 1.64, "C2": 1.65, "C3": 1.63, "C4": 1.05, "C5": 1.04, "C6": 1.05, "N1": -0.83, "N2": -0.82, "N3": -0.69, "N4": -0.83, "N5": -0.7, "N6": -0.69, "N7": -0.97, "N8": -0.97, "N9": -0.97, "N10": -0.8, "N11": -0.79, "N12": -0.82, "N13": -0.74, "N14": -0.74, "N15": -0.75, "N16": -0.89, "N17": -0.89, "N18": -0.88, "H1": 0.42, "H2": 0.43, "H3": 0.43, "H4": 0.43, "H5": 0.43, "H6": 0.43, "H7": 0.19, "H8": 0.19, "H9": 0.2, "H10": 0.43, "H11": 0.44, "H12": 0.45, "H13": 0.43, "H14": 0.49, "H15": 0.45, "H16": 0.45, "H17": 0.48, "H18": 0.48, "Cl1": -0.76, "Cl2": 3.32}, "mean_basin_volumes_Å3": {"Co": 8.9, "C": 6.6, "O": 15.8, "N": 12.5, "H": 3.6, "Cl": 19.1}}, "ground_state": {"method": "r²SCAN+rVV10", "program": "our DFT code", "energy_above_hull_meV_per_atom": 431, "magnetic_order": "ferromagnetic", "kind_of_order_is_decided_in_this_method": false}, "notes_on_the_results": {"notes": ["The remaining notes are on the crystal's structure and ground state.", "Its volume ends 7% smaller than in the measured structure from which it began. The calculation leaves out thermal and zero-point expansion.", "An atom of Co has a shortest bond of 1.89 Å, against 2.06 in the starting structure. So it may have ended in a lower spin state than the real crystal's, and then the structure, moments and gap aren't the real one's.", "The crystal's relaxation began in space group P3 with 49 atoms in the primitive cell, and didn't keep that symmetry.", "The magnetic order is undecided, since the orders that were compared may have ended in different structures or states."]}, "run_times": {"this_property": ["Our DFT code, r²SCAN+rVV10 single point with Bader charges (49 atoms, 96 k-points, spin-polarised): 2.3 min on 16 vCPUs (AMD EPYC)."]}}